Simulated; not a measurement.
{"formula": "Ca2ZnAsN", "space_group": "P2_1/m", "property": "surface energy and band edges", "of": {"face": "(1 0 -1)", "termination": "As, with CaZn at 0.99 Å beneath it as cut"}, "method": {"name": "r²SCAN on a slab, with HSE06 for the band edges that are marked so", "program": "dft", "known_error": "In our tests on ten faces, ionisation energies were on average 0.4 eV off in HSE06 and 0.8 in r²SCAN, and up to 1.1 and 1.7 too low (MgO), and seven faces' affinities 0.3 and 0.4 eV off on average, and up to 0.9 and 1.2; the surface energy is untested."}, "notes": ["The band edges are the crystal's own, and leave out the face's states in the gap.", "The cut breaks 17.9 Ca–As (3.11 to 3.15 Å) bonds per nm², for the two new faces together.", "The slab is bare and stoichiometric. A learned potential (PET-OMat) chose its cut and starting positions, from which r²SCAN relaxed it, with its middle held. A reconstruction may have been missed."], "structure": {"cell": {"a": 6.676, "b": 3.842, "c": 7.996, "beta": 107.52}, "sites": [["Ca", "2e", 0.1767, 0.25, 0.3725], ["Ca", "2e", 0.191, 0.25, 0.9661], ["Zn", "2e", 0.5339, 0.25, 0.7497], ["As", "2e", 0.6931, 0.25, 0.3034], ["N", "2e", 0.8327, 0.25, 0.8286]], "relaxed_in": "r²SCAN", "starting_structure": "a calculated one from the Alexandria database", "slab": {"atoms": 40, "thickness_A": 23.3, "surface_cell": {"a": 3.84, "b": 8.74, "gamma": 90.0}}}, "values": {"surface_energy_J_per_m2": 0.89, "ionisation_energy_eV": 3.52, "electron_affinity_eV": 2.5, "ionisation_energy_hse06_eV": 3.75, "electron_affinity_hse06_eV": 2.3, "gap_at_face_eV": 0.47, "filled_surface_states_above_valence_top_eV": 0.12, "empty_surface_states_below_conduction_bottom_eV": 0.43, "tensile_surface_stress_averaged_over_directions_N_per_m": -0.8, "outer_atoms_move_out_from_slab_middle_A": {"As": -0.26}}, "ground_state": {"method": "r²SCAN", "program": "dft", "energy_above_hull_meV_per_atom": 0, "magnetic_order": "none"}, "notes_on_the_results": {"notes": ["The remaining notes are on the crystal's structure and ground state.", "At its size, the gap in r²SCAN is typically 20 to 40% too narrow, by our tests, and can be under half the real one."]}, "run_times": {"this_property": ["The learned potential PET-OMat, first guess at the structure, which DFT may not use (10 atoms): 7 s on 4 vCPUs (AMD EPYC).", "The learned potential PET-OMat, screening and relaxations of candidate slabs, 3 runs (at most 128 atoms): from 28 s (1 face) to 3.0 min (14 faces) on 16 vCPUs (Intel Xeon), summing to 4.1 min.", "r²SCAN relaxation in a fixed cell, 2 runs (20 atoms, 15 k-points, cell with vacuum, 5 steps): 21 to 40 s each on 4 vCPUs.", "r²SCAN relaxation in a fixed cell, 4 runs (cell with vacuum): from 23 s (30 atoms, 18 k-points, 4 steps) to 37 s (30 atoms, 24 k-points, 3 steps) on 16 vCPUs (Intel Xeon), summing to 2.2 min.", "r²SCAN single point, 8 runs: from 16 s (20 atoms, 15 k-points, cell with vacuum) to 42 s (20 atoms, 40 k-points, cell with vacuum) on 4 vCPUs, summing to 3.5 min.", "r²SCAN single point, 4 runs (cell with vacuum): from 24 s (30 atoms, 32 k-points) to 44 s (40 atoms, 32 k-points) on 16 vCPUs (Intel Xeon), summing to 2.3 min.", "r²SCAN single point with band energies, 3 runs (bands at 26 k-points, cell with vacuum): from 55 s (30 atoms, 32 k-points) to 94 s (40 atoms, 32 k-points) on 16 vCPUs (Intel Xeon), summing to 3.8 min.", "r²SCAN single point with band energies, 2 runs (10 atoms, bands at 1 k-point): 13 s (48 k-points) and 15 s (72 k-points) on 4 vCPUs (Intel Xeon).", "HSE06 single point with band energies (10 atoms, 72 k-points, bands at 3 k-points): 36 s on 16 vCPUs (Intel Xeon).", "HSE06 single point, 3 runs (cell with vacuum): from 48 s (20 atoms, 15 k-points) to 94 s (30 atoms, 10 k-points) on 16 vCPUs (Intel Xeon), summing to 3.5 min.", "Together these used 4.7 vCPU-hours.", "These runs were for 3 cuts of its faces together."]}}